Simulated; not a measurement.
{"film": "amorphous InGaZnO₄ of low density (4.75 g/cm³)", "defect": "a proton", "series": "Protons in whole cells of amorphous In–Ga–Zn oxides, from film to film", "method": "Plane-wave PAW DFT in our DFT code, at the one k-point (¼, ¼, ¼) and at the film's own fixed lattice. r²SCAN found the structures, with the middle of a smooth cutoff at 330 eV in the searches and then at 540 eV. HSE06, DD-PBE0 and HISS are single points at those structures, at 510 eV. DD-PBE0 has 1/ε∞ = 0.337 of exact exchange, by the film's calculated ε∞, and HISS is a double range-separated hybrid. An even number of electrons was relaxed without spin, and then tested for a lower magnetic state in r²SCAN, but not in the hybrids. \"HSE06, relaxed\" has each structure converged again in HSE06. The search alone was at the k-point (½, ½, ½). A site is named by the metals about its O in the perfect film. The proton was relaxed from three starts on every O, and from more on the lower ones, with no anneal of the film. The hydride was relaxed in holes throughout the cell, and again about the lowest. A minimum or a hop wasn't kept if its atoms that move over 0.5 Å are 20 or more, and form a chain across the cell, and so join their own images. A glass can relax for good when it's disturbed. So at low or limiting minima the defect was undone and the film relaxed, and any gain of over 0.05 eV was added back there, and at each minimum that is nearer to that film than to the first. That test can miss a gain, so a low site may still owe some of its depth to one. It can also find a gain that a form hadn't taken, which puts that form too high. At −1, H was also searched throughout the cell as a hydroxyl beside two electrons that metals trap, mostly by drawing two metals together as the O between them made way. That search was at (¼, ¼, ¼), and passed over any form whose undoing left the glass itself lower. Each such form has its own correction for images. It had no hops, so how fast it arises is unknown. Hops between those minima were then tried in rounds, the likeliest to carry the flow first, by nudged elastic bands or from guessed saddles, and each saddle was converged and relaxed down both sides. It gets the lesser of their gains, and lies no lower than either. A converged elastic band also joins its own ends, at its top, and a low one that failed to was run longer, with twice the images. A band can step over a narrow saddle or a gain, or pass through a minimum or a hop that spans the cell, and so may join its ends too low. The search paired only minima whose O lie within 3.5 Å in the perfect film, and tried at most two hops between two O. But the film can shift two O together, so a last stage also allowed pairs whose O lie further apart, and any hop that was guessed to be low. It tried those that were likely to lower the way across, in up to six rounds. The long-range barrier is the top of the lowest way that was found from a site to its own periodic image, over the cell's lowest site, without the zero-point energy. The diffusivity D is that of one defect in equilibrium on the whole periodic network, as the mean of three axes. The search aims at the lowest way in any direction, so D is often that of one channel, which repeats from cell to cell. Rates are from harmonic transition-state theory with quantum modes and no thermal expansion, times Skodje and Truhlar's tunnelling factor for a parabolic barrier. A prefactor is one saddle's rate divided by exp(−barrier/kT), so it includes the zero-point energy, which the barrier leaves out. Every method's rate has r²SCAN's prefactor, in which any other mode within 15 cm⁻¹ of zero counts as 15. The modes are the whole cell's, at the search's settings. A site's share of the time includes its vibrations' free energy, and a rate from the lowest site counts only for that site's share. Only the sites and saddles that matter most were converged at 540 eV, and have their own hybrids and modes. The rest keep the search's energies, moved as those moved on average, though a hybrid can reorder them by a few tenths of an eV. A linear fit of ours, of the hybrids' energies to interatomic distances, then picked any further minima of charge +1 that a hybrid might put under the lowest, and up to three of those were converged too. One was passed over if it lay in another relaxed film, or if its own or a neighbour's undoing showed a gain in r²SCAN, or by that fit one of over half its depth in a hybrid. No value is the fit's. It also picked saddles to converge, where their assumed heights made a hybrid's way across seem too low or too high. A step's free energy is never taken as lower than that of either end. Where unconverged minima more than halved D in that way, the weightiest were converged too. A missed hop would make D too low, and a missed deeper site too high. A real film also has rarer and deeper sites than one cell, and other defects that trap, so fewer defects should move more slowly there. A formation energy has the Fermi level at the same method's conduction edge, with the atoms at rest, counts O from ½O₂ and H from ½H₂, and has Kumagai and Oba's correction for a charge's images, as the mean over the cell's converged structures at that charge. The level is the Fermi level at which the lowest forms that were found at the two charges tie, wherever they lie in the cell. It's counted from that edge, so one in the gap is negative. D at the edge is for the Fermi level at the conduction edge, if the proton freely becomes the cell's lowest hydride or, where that was searched, its lowest hydroxyl beside two trapped electrons, which are assumed not to move. It counts H's own three modes in each. A hydride can in fact hop, which may raise it by several decades where the (+1/−1) level is in the gap, while a lower form at −1 would lower it. In, Ga and Zn count as bonded to O within 2.65, 2.35 and 2.5 Å, and to H within 2.45, 2.2 and 2.25. A bond to O is broken or made if it passes that by 0.15 Å on both sides.", "film's_making": "The film is modelled by 8 cubic, periodic and stoichiometric cells of 168 atoms, with no surface and no hydrogen of their own. A learned potential cooled each from a melt, at 10 K/ps from 1,900 to 700 K, in a swollen box that it then released, which left it less dense, with wider voids. r²SCAN relaxed the cells to zero pressure, though a cube keeps a shear stress of about 1 GPa, and aged them: it put a vacancy (neutral, and +2) or a proton at each O, or a hydride beside each metal atom, relaxed, undid that and relaxed again, and kept any form that was over 0.04 eV lower with no O–O or metal–metal bond. A wider search can still find lower ones. A sputtered or ALD film isn't made so, and its structure may differ.", "known_errors": "In six cells of different compositions, r²SCAN's search went on with more starts at every O and about 70% more hops, but within its limits on which minima it pairs. That moved the barrier by at most 0.04 eV (3%), and D at 300 °C by at most 0.4 of a decade. An anneal by a learned potential, of 32 ps at up to 900 K, then led to a deeper site in two, by 0.12 and 0.18 eV (9 and 15% of the barrier, and about a decade in D), or in all six, by up to 0.5, if changes that span the cell count. In 14 cells the lowest site and the two weightiest saddles were converged again in a cell eight times as large, in r²SCAN at the lower cutoff and with no new search. The heights of 27 saddles moved by 0.12 eV (root mean square; 9% of the mean barrier), and by up to 0.3, while 1 didn't converge. None of those cells was of lowered density. Some of a site's depth in a hybrid may be a gain of the film's that r²SCAN lacks. The remaining tests were of single hops in such films. At the full cutoff and with opposite finite differences, 12 hops' r²SCAN prefactors moved by 0.08 of a decade (root mean square; 20%), but the harmonic approximation itself wasn't tested. At the same structures, 31 r²SCAN barriers differed in VASP by 0.05 eV (root mean square; 6%). Against the RPA at the same structures, 36 barriers of defects with H were on average 12% lower in r²SCAN, and 7 to 8% in HSE06 and DD-PBE0, while HISS's scattered by 12%. For 24 of bare vacancies, the root mean square difference was 5% in HSE06 and DD-PBE0, 10% in r²SCAN and 14% in HISS.", "lab_check": "For H⁺ in crystalline In₂O₃, HSE06's diffusivity at 450 °C was 6 times the measured one, within our bar of 30 times, but its activation energy was 44% (0.21 eV) too high, which misses our bar of 25%. In amorphous InGaZnO₄, HSE06's diffusivity (a geometric mean of eight cells) was off from four measured ones by a factor of 12 (from the logarithms' root mean square), within the bar of 30, being about 12 times too low at 100 °C and 19 times too high at 400. Its activation energy was 54% (0.44 eV) over the slope through those four, which misses the bar of 25%, and the other methods' were 46 to 68% over. The search was widened after the first comparison, in which HSE06 had a factor of 14 and 61%. The four are from one study, by way of a later paper's figure, of films rich in H whose ratio we took to be 1:1:1, and don't lie on one line: deuterium's slope up to 200 °C is 0.89 eV, and H's from 300 °C is 1.29. In crystalline ZnO, where we set no bar as measured slopes disagree, HSE06's diffusivity at 300 °C was about 85 times two measured ones, which traps may lower. Models of films' anneals and transistors' drift that were built on like calculations have missed their tests against measurements.", "cell": {"name": "cell 4", "atoms": "In24 Ga24 Zn24 O96", "side_Å": 13.71, "film's_density_g/cm³": 4.75, "defects_per_cm³": "4e+20"}, "search": "433 relaxations and 376 tried hops (16 of them in the last stage) gave 309 minima and 310 saddles that were kept. Of those, 8 sites and 21 tops were converged at 540 eV and kept, which in r²SCAN at 300 °C have 100% of the defect's time and 96% of the resistance. The main ones are given.", "lowest_sites": [{"site": "O 89 (InGaZn)", "hydrogen": [{"nearest_O_Å": 1.002, "next_O_Å": 1.65, "between_those_O_Å": 2.61, "nearest_O's_metals": "Ga at 1.87 Å (4 O), In at 2.12 Å (5 O)", "Bader_charge_e": 0.64}], "film's_change": {"furthest_move": "Zn by 3.66 Å", "move_over_0.5_Å": "2 Zn, 1 In and 3 O", "bonds_broken": "4 Zn–O", "bonds_made": "1 In–O and 4 Zn–O"}, "over_the_lowest_eV": {"r²SCAN": 0.0, "HSE06": 0.0, "DD-PBE0": 0.0, "HISS": 0.0, "HSE06, relaxed": 0.0}, "share_of_the_defect's_time_in_r²SCAN": {"100 °C": "100%", "400 °C": "98%"}, "notes": ["This site came from another search of the cell, and was added once this one had ended. No hop from it or form at −1 about it was tried here, so the long-range barrier and D hold only once it's in equilibrium with the other sites. The lowest way out of it that a search at a single site found was 1.75 eV high in r²SCAN.", "With this form undone and the film converged, the film gains 0.08 eV in r²SCAN, −0.04 eV in HSE06, −0.08 eV in DD-PBE0 and −0.12 eV in HISS. Only a gain in the search's r²SCAN is added back.", "Here or in a minimum beside it the film itself has relaxed for good, for which 0.08 eV, from the search, was added to every method's energy."]}, {"site": "O 93 (In2Zn)", "hydrogen": [{"nearest_O_Å": 0.994, "next_O_Å": 1.63, "between_those_O_Å": 2.6, "nearest_O's_metals": "In at 2.05 Å (5 O), In at 2.14 Å (5 O)", "Bader_charge_e": 0.63}], "film's_change": {"furthest_move": "Zn by 1.04 Å", "move_over_0.5_Å": "1 Zn and 1 Ga", "bonds_broken": "1 Ga–O and 1 Zn–O", "bonds_made": "1 Ga–O and 1 Zn–O"}, "over_the_lowest_eV": {"r²SCAN": 0.34, "HSE06": 0.26, "DD-PBE0": 0.29, "HISS": 0.3, "HSE06, relaxed": 0.26}, "share_of_the_defect's_time_in_r²SCAN": {"100 °C": "0%", "400 °C": "1%"}}], "lowest_way_across_in_r²SCAN": {"steps": 17, "sites": "O 156 (InGa2), O 163 (InGa2), O 120 (Ga2Zn), O 147 (In3), O 86 (In2Ga), O 78 (InGaZn), O 122 (InGaZn), O 81 (Ga2Zn), O 156 (InGa2)"}, "limiting_steps": [{"step": "the proton moves to another O", "top": "a saddle", "sites": ["InGaZn", "Ga2Zn"], "H_moves_Å": 1.55, "film's_change": {"furthest_move": "O by 0.80 Å", "move_over_0.5_Å": "1 O"}, "hydrogen": [{"nearest_O_Å": 1.246, "next_O_Å": 1.26, "between_those_O_Å": 2.49, "nearest_O's_metals": "Ga at 1.86 Å (4 O), Zn at 2.05 Å (4 O), Ga at 2.11 Å (5 O)", "Bader_charge_e": 0.6}], "atoms_within_3.5_Å_of_the_moving_H_xyz": "H 0.00 0.00 0.00; O 0.68 -0.01 -1.04; O -0.90 -0.17 0.87; Ga -1.43 -1.90 0.23; Ga -0.69 0.08 -2.29; Zn 1.44 -1.86 -0.57; Zn -2.22 1.04 0.09; O -1.63 -1.31 -1.59; O 2.67 -0.64 0.36; O -1.35 1.76 -1.66; O 0.08 -2.87 0.33; Ga 2.65 0.76 -1.00; O 1.09 0.72 2.79; Ga 2.45 -0.39 2.16; In -0.84 0.17 3.23", "imaginary_wavenumber_cm⁻¹": 1126, "over_the_lowest_site_eV": {"r²SCAN": 1.56, "HSE06": 1.55, "DD-PBE0": 1.67, "HISS": 1.76, "HSE06, relaxed": 1.55}, "prefactor_from_r²SCAN's_lowest_site_THz": {"100 °C": 540.0, "200 °C": 190.0, "300 °C": 100.0, "400 °C": 71.0}, "share_of_the_network's_resistance_in_r²SCAN": {"100 °C": "30%", "400 °C": "6%"}}, {"step": "the proton moves to another O", "top": "a saddle", "sites": ["Ga2Zn", "Ga2Zn"], "H_moves_Å": 1.5, "film's_change": {"furthest_move": "Zn by 0.61 Å", "move_over_0.5_Å": "1 Zn and 1 Ga", "bonds_broken": "1 In–O, 1 Ga–O and 1 Zn–O", "bonds_made": "1 Zn–O"}, "hydrogen": [{"nearest_O_Å": 1.176, "next_O_Å": 1.22, "between_those_O_Å": 2.34, "nearest_O's_metals": "Ga at 1.82 Å (4 O), Zn at 1.93 Å (3 O)", "Bader_charge_e": 0.62}], "atoms_within_3.5_Å_of_the_moving_H_xyz": "H 0.00 0.00 0.00; O -0.35 -0.27 -1.09; O 0.82 0.27 0.87; Ga 1.63 1.31 -0.47; Zn -0.39 -2.11 -0.54; Ga -2.00 0.28 -1.63; Ga 0.70 0.21 2.71; O 0.71 2.73 -1.13; O -2.36 -0.14 1.91; O 2.39 0.41 -1.88; O 1.28 -2.70 -1.21; O -2.96 -1.04 -0.79; O -1.40 -2.80 0.85; O -2.56 1.92 -0.84; Ga 2.52 -1.41 -1.70; Ga -2.83 -1.68 1.03", "imaginary_wavenumber_cm⁻¹": 494, "over_the_lowest_site_eV": {"r²SCAN": 1.64, "HSE06": 1.58, "DD-PBE0": 1.62, "HISS": 1.62, "HSE06, relaxed": 1.58}, "prefactor_from_r²SCAN's_lowest_site_THz": {"100 °C": 4400.0, "200 °C": 2600.0, "300 °C": 1900.0, "400 °C": 1500.0}, "share_of_the_network's_resistance_in_r²SCAN": {"100 °C": "18%", "400 °C": "26%"}, "sets_the_barrier_in": ["HISS"]}, {"step": "the proton moves to another O", "top": "a saddle", "sites": ["Ga2Zn", "InGa2"], "H_moves_Å": 2.04, "film's_change": {"furthest_move": "O by 0.73 Å", "move_over_0.5_Å": "2 O", "bonds_made": "1 Ga–O"}, "hydrogen": [{"nearest_O_Å": 1.169, "next_O_Å": 1.29, "between_those_O_Å": 2.35, "nearest_O's_metals": "Ga at 1.88 Å (4 O), Ga at 2.07 Å (5 O), In at 2.21 Å (5 O)", "Bader_charge_e": 0.62}], "atoms_within_3.5_Å_of_the_moving_H_xyz": "H 0.00 0.00 0.00; O 0.39 1.06 -0.30; O -1.05 -0.75 0.08; Ga -1.13 0.58 -1.61; Ga 0.14 1.93 1.36; Ga -1.42 -0.59 1.92; O -0.07 0.58 2.53; O 0.01 -0.18 -2.87; In 2.31 2.10 -0.65; Zn -2.33 -2.01 -0.98; O 3.15 0.22 -0.82; O 1.73 -2.27 -1.73; Ga 0.21 -2.01 -2.67; O -2.64 -0.41 -2.06; O -1.50 2.33 -1.97", "imaginary_wavenumber_cm⁻¹": 969, "over_the_lowest_site_eV": {"r²SCAN": 1.55, "HSE06": 1.49, "DD-PBE0": 1.57, "HISS": 1.63, "HSE06, relaxed": 1.49}, "prefactor_from_r²SCAN's_lowest_site_THz": {"100 °C": 1000.0, "200 °C": 440.0, "300 °C": 270.0, "400 °C": 190.0}, "share_of_the_network's_resistance_in_r²SCAN": {"100 °C": "20%", "400 °C": "5%"}, "sets_the_barrier_in": ["r²SCAN", "HSE06", "DD-PBE0", "HSE06, relaxed"]}], "long-range_barrier_eV": {"r²SCAN": 1.55, "HSE06": 1.5, "DD-PBE0": 1.57, "HISS": 1.62, "HSE06, relaxed": 1.49}, "its_range_across_methods": {"eV": 0.14, "percent_of_their_mean": 9}, "that_barrier_plus_the_lowest_site's_formation_energy_eV": {"r²SCAN": 0.07, "HSE06": 0.25, "DD-PBE0": 0.87, "HISS": 0.58, "HSE06, relaxed": 0.27}, "level_(+1/−1)_between_the_lowest_forms,_with_H⁻_alone_at_−1,_from_the_conduction_edge_eV": {"r²SCAN": 0.82, "HSE06": 0.56, "DD-PBE0": -0.03, "HISS": 0.3, "HSE06, relaxed": 0.52}, "that_level_with_the_lower_of_H⁻_and_a_hydroxyl_beside_two_trapped_electrons_eV": {"r²SCAN": 0.66, "HSE06": 0.34, "DD-PBE0": -0.2, "HISS": 0.15, "HSE06, relaxed": 0.31}, "methods_agree_on_that_one's_sign": false, "diffusivity": {"100 °C": {"log10_of_D_in_cm²/s": {"r²SCAN": -20.1, "HSE06": -19.4, "DD-PBE0": -20.2, "HISS": -20.6, "HSE06, relaxed": -19.3}, "range_in_decades": 1.3, "log10_of_D_at_the_edge": {"r²SCAN": -20.1, "HSE06": -19.4, "DD-PBE0": -25.9, "HISS": -20.6, "HSE06, relaxed": -19.3}, "proton's_over_deuteron's_in_r²SCAN": 3.8}, "200 °C": {"log10_of_D_in_cm²/s": {"r²SCAN": -15.9, "HSE06": -15.4, "DD-PBE0": -16.0, "HISS": -16.4, "HSE06, relaxed": -15.4}, "range_in_decades": 1.0, "log10_of_D_at_the_edge": {"r²SCAN": -15.9, "HSE06": -15.4, "DD-PBE0": -20.6, "HISS": -16.4, "HSE06, relaxed": -15.4}, "proton's_over_deuteron's_in_r²SCAN": 2.6}, "300 °C": {"log10_of_D_in_cm²/s": {"r²SCAN": -13.2, "HSE06": -12.8, "DD-PBE0": -13.3, "HISS": -13.7, "HSE06, relaxed": -12.8}, "range_in_decades": 0.9, "log10_of_D_at_the_edge": {"r²SCAN": -13.2, "HSE06": -12.8, "HISS": -13.7, "HSE06, relaxed": -12.8}, "proton's_over_deuteron's_in_r²SCAN": 2.0}, "400 °C": {"log10_of_D_in_cm²/s": {"r²SCAN": -11.3, "HSE06": -11.0, "DD-PBE0": -11.4, "HISS": -11.8, "HSE06, relaxed": -11.0}, "range_in_decades": 0.8, "log10_of_D_at_the_edge": {"r²SCAN": -11.3, "HSE06": -11.0, "DD-PBE0": -14.7, "HISS": -11.8, "HSE06, relaxed": -11.0}, "proton's_over_deuteron's_in_r²SCAN": 1.8}}, "Arrhenius_fit_of_D": {"activation_energy_eV": {"r²SCAN": 1.46, "HSE06": 1.39, "DD-PBE0": 1.46, "HISS": 1.48, "HSE06, relaxed": 1.38}, "log10_of_D0_in_cm²/s": {"r²SCAN": -0.3, "HSE06": -0.6, "DD-PBE0": -0.5, "HISS": -0.7, "HSE06, relaxed": -0.6}}, "notes": ["The defect was undone at 83 minima of charge +1, and gains of up to 0.33 eV were added back at 6 of all 309."], "run_times": ["rough r²SCAN relaxations of a search, in our DFT code, 16 runs (168 atoms): 23 to 123 s each on 8 vCPUs (AMD EPYC, Intel Xeon).", "rough r²SCAN searches for saddles, from guesses or nudged elastic bands, with their descents, in our DFT code, 90 runs (169 atoms): 39 to 126 s each on one H200.", "rough r²SCAN searches for saddles, from guesses or nudged elastic bands, with their descents, in our DFT code, 30 runs (169 atoms): 42 to 99 s each on one H100.", "rough r²SCAN relaxations of a search, in our DFT code, 54 runs (168 atoms): 8 to 19 s each on one H200.", "rough r²SCAN relaxations of a search, in our DFT code, 19 runs (168 atoms): 8 to 25 s each on one H100.", "rough r²SCAN nudged elastic bands with twice the images, and their saddles and descents, in our DFT code, 2 runs (169 atoms): 48 to 65 s each on one H100.", "rough r²SCAN nudged elastic bands with twice the images, and their saddles and descents, in our DFT code (169 atoms): 52 s on one H200.", "rough r²SCAN searches for saddles, from guesses or nudged elastic bands, with their descents, in our DFT code, 16 runs (169 atoms): 69 to 826 s each on 8 vCPUs (AMD EPYC, Intel Xeon).", "r²SCAN relaxation and single point, in our DFT code, 7 runs (169 atoms): 13 to 19 s each on one H200.", "single points in HSE06, DD-PBE0, HISS, with the search for lower states, in our DFT code, 15 runs (169 atoms): 39 to 86 s each on one H200.", "HSE06 relaxation and single point, in our DFT code, 6 runs (169 atoms): 22 to 46 s each on one H200.", "the whole cell's rough r²SCAN force constants, by finite differences, in our DFT code, 13 runs (169 atoms): 124 to 164 s each on one H200.", "single points in HSE06, DD-PBE0, HISS, with the search for lower states, in our DFT code, 15 runs (168 to 169 atoms): 40 to 85 s each on one H100.", "HSE06 relaxation and single point, in our DFT code, 2 runs (169 atoms): 25 to 43 s each on one H100.", "the whole cell's rough r²SCAN force constants, by finite differences, in our DFT code, 16 runs (169 atoms): 132 to 168 s each on one H100.", "r²SCAN saddle search and single point, in our DFT code, 9 runs (169 atoms): 14 to 25 s each on one H200.", "HSE06 saddle search and single point, in our DFT code, 10 runs (169 atoms): 34 to 80 s each on one H200.", "r²SCAN saddle search and single point, in our DFT code, 3 runs (169 atoms): 16 s each on one H100.", "HSE06 saddle search and single point, in our DFT code, 11 runs (169 atoms): 33 to 53 s each on one H100.", "the molecule H₂ in each method, in our DFT code (2 atoms): 55 s on one H200.", "r²SCAN saddle search and single point, in our DFT code, 9 runs (169 atoms): 216 to 613 s each on 8 vCPUs (AMD EPYC, Intel Xeon).", "r²SCAN relaxation and single point, in our DFT code, 2 runs (168 to 169 atoms): 20 to 22 s each on one H100."]}